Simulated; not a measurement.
{"formula": "Sr4Ru3O10", "space_group": "I4/mmm", "property": "magnetic ordering temperature, exchange couplings and magnons", "method": {"name": "r²SCAN linear response, with a classical Monte Carlo", "program": "The DFT code and UppASD 6.0.2"}, "notes": ["These values belong to the calculated collinear order, which may well not be the real one, and another order would have others.", "The spins are turned slightly, with all the electrons free to relax, and the energy is mapped on E = −Σ J e·e over pairs of unit vectors, so a positive J favours parallel spins.", "The Curie–Weiss temperature is much rougher than an ordering temperature, and can have the wrong sign where couplings compete.", "A coupling's neighbours are the number of such pairs that an atom of its first site has, on average.", "An element's sites are numbered as they come in the structure.", "The remaining notes are on the crystal's structure and ground state.", "Without a U, r²SCAN can turn an insulating oxide or halide with moments into a metal.", "r²SCAN can give a metal moments that are too large, or that the real one lacks, and can choose the wrong order."], "caution": "Some of these results are doubtful; see the notes after them.", "structure": {"cell": {"a": 3.929, "c": 28.294}, "sites": [["Sr", "4e", 0, 0, 0.2975], ["Sr", "4e", 0, 0, 0.4309], ["Ru", "2a", 0, 0, 0], ["Ru", "4e", 0, 0, 0.1407], ["O", "4c", 0, 0.5, 0], ["O", "4e", 0, 0, 0.0691], ["O", "4e", 0, 0, 0.2113], ["O", "8g", 0, 0.5, 0.1393]], "relaxed_in": "r²SCAN", "starting_structure": "a calculated one from the Alexandria database"}, "values": {"curie_temperature_K": 315, "mean_field_temperature_K": 699, "curie_weiss_temperature_K": 699, "model_keeps_the_order": true, "magnon_bandwidth_meV": 498, "spin_wave_stiffness_meV_Å2": 102, "exchange_stiffness_pJ_per_m": 1.1, "mean_spins_with_what_they_induce_μB": {"Ru1": 2.17, "Ru2": 1.95}, "chief_couplings": [{"pair": "Ru1–Ru1", "distance_Å": 3.93, "neighbours": 4, "J_meV": 38.2}, {"pair": "Ru1–Ru1", "distance_Å": 7.86, "neighbours": 4, "J_meV": -3.0}, {"pair": "Ru2–Ru2", "distance_Å": 3.93, "neighbours": 4, "J_meV": 50.8}, {"pair": "Ru2–Ru2", "distance_Å": 5.56, "neighbours": 4, "J_meV": -7.6}, {"pair": "Ru2–Ru2", "distance_Å": 6.78, "neighbours": 4, "J_meV": 0.25}, {"pair": "Ru2–Ru2", "distance_Å": 7.86, "neighbours": 4, "J_meV": -9.0}, {"pair": "Ru1–Ru2", "distance_Å": 3.98, "neighbours": 2, "J_meV": 42.6}, {"pair": "Ru1–Ru2", "distance_Å": 5.59, "neighbours": 8, "J_meV": -4.3}]}, "measured": ["Measured on Sr4Ru3O10 (phase not stated): Curie temperature 105 K (field along c axis).", "Measured on Sr4Ru3O10 (Pbam): Curie temperature 105 K.", "Measured on Sr4Ru3O10 (phase not stated): Curie temperature 105 K (canted ferromagnet).", "Measured on Sr4Ru3O10 (Pbam): Curie-Weiss temperature 105 K (in the basal plane, Pauli susceptibility subtracted, field 0.1 T, magnetic susceptibility)."], "ground_state": {"method": "r²SCAN", "program": "dft", "energy_above_hull_meV_per_atom": 11, "magnetic_order": "ferromagnetic", "kind_of_order_is_decided_in_this_method": false}, "notes_on_the_results": {"notes": ["An oxide or a halide without a gap is often a false metal, whose couplings can be far from the real crystal's.", "In this calculation it is a metal. The moments on O1 (0.20 μB), O2 (0.21 μB) and O4 (0.21 μB) count as induced, and not as spins. Induced moments are by Hirshfeld's partitioning.", "All of one atom's couplings add up to: Ru1 +190, Ru2 +175 meV. The model fades them out between 12 and 24 Å, and each sum is of the faded ones, though the chief couplings are given whole.", "In the model this order is stable against every small turn, so no spiral, canting or other order lies lower.", "Couplings that oppose this order cancel 32% of those that favour it. The Monte Carlo's figure is sensitive to errors in that share.", "The magnons are from linear spin-wave theory without anisotropy. Their stiffness is the geometric mean of three principal values that run from 48 to 150 meV Å². The higher magnons would be broadened by the electrons' spin flips.", "The response is on a k-mesh of 392 points, with a smearing of 0.1 eV.", "A metal's distant couplings converge slowly. In our test on 142 metals of up to 16 atoms, by the force theorem, a k-mesh 1.5 times as fine, with the couplings faded out by 36 Å, changed the mean-field temperature by a median 1%. It changed those stiffnesses and magnon speeds that we would give as values by a median 3%, and one in ten by over 14%, and it reversed the order's stability against small turns in 9 of the metals.", "The remaining notes are on the crystal's structure and ground state.", "The crystal lies 11 meV per atom above another structure of this formula, a measured one (COD 1531229) in space group Cmce.", "The magnetic order is undecided, since the lowest states are too close to rank with confidence.", "The ground state leaves out spin–orbit coupling, which is strong on Ru, and can change or remove the moments, and with them the order and any gap."]}, "run_times": {"this_property": ["r²SCAN single point (17 atoms, 81 k-points, spin-polarised, light settings): 19 s on 4 vCPUs (AMD EPYC).", "r²SCAN single point with exchange couplings (17 atoms, 392 k-points, spin-polarised): 5.1 min on 8 vCPUs (Intel Xeon).", "UppASD, classical Heisenberg Monte Carlo temperature scan with the model's ground state and spin waves (3 spins and 1,196 couplings per cell, supercells of some thousands of spins): 7.9 min on 2 vCPUs (AMD EPYC).", "Together these used 58 vCPU-minutes."]}}